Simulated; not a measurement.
{"formula": "YSc5As6", "space_group": "C2/m", "property": "orbital make-up of the electronic states", "method": {"name": "r²SCAN, with Löwdin's projections of the states", "program": "our DFT code", "known_error": "In our tests on 61 crystals, our DFT code and VASP agreed within 0.05 eV on a centre and 1 point on a share nine times in ten, but another choice of orbitals often changes a share by 10 to 60% of itself, and typically moves a centre by 0.1 eV, or by 0.3 for an early metal's d and 0.7 for a metal's p."}, "notes": ["Our DFT code projects the states on free atoms' orbitals, made orthogonal by Löwdin's method, and our own script averages over energy, so counts and shares are approximate.", "A shell's centre is the mean energy of the middle 80% of its filled states, over all its element's atoms, and its marks are the means around their 10% and 90% points. Its count includes its share of the bonds, so a formally empty shell has one too.", "Energies are from the Fermi level, and states are counted down to −17 eV. A shell may have gaps between its marks, so its centre is a mean and needn't be a level. Weight in a distant band can pull a mark far out, and the centre too.", "Densities of states are of both spins, and are converged to about 5%, except beside narrow peaks and in dips. Those at the Fermi level are averaged over about 0.1 eV, so beside a steep edge they take in its tail.", "The rest of the states lies in shells that aren't named, such as most elements' outer s, or in no orbital, as between the atoms. Most metals' empty p shells aren't projected on, so their neighbours' counts and shares take in part of that weight.", "The d shells of Y and Sc are wide enough to take in part of the neighbours' states, so their weight in the filled states and at the Fermi level can be too high."], "structure": {"cell": {"a": 6.785, "b": 11.75, "c": 6.78, "beta": 109.51}, "sites": [["Y", "2a", 0, 0, 0], ["Sc", "2d", 0, 0.5, 0.5], ["Sc", "4g", 0, 0.3328, 0], ["Sc", "4h", 0, 0.1647, 0.5], ["As", "4i", 0.2571, 0, 0.7456], ["As", "8j", 0.2438, 0.3291, 0.7444]], "relaxed_in": "r²SCAN", "starting_structure": "a calculated one from the Alexandria database"}, "values": {"filled_shells": {"Y 4d": {"electrons_per_atom": 2.1, "centre_eV": null, "lower_mark_eV": null, "upper_mark_eV": -1.3}, "Sc 3d": {"electrons_per_atom": 1.7, "centre_eV": null, "lower_mark_eV": null, "upper_mark_eV": -1.2}, "As 4s": {"electrons_per_atom": 1.6, "centre_eV": -10.63, "lower_mark_eV": -11.3, "upper_mark_eV": -9.8}, "As 4p": {"electrons_per_atom": 4.1, "centre_eV": -2.56, "lower_mark_eV": -4.1, "upper_mark_eV": -1.3}}, "states_at_the_fermi_level_per_eV_per_atom": 0.1, "mean_states_per_eV_per_atom_in_ranges_from_the_fermi_level": {"−1.5 to 0 eV": 0.3, "−0.3 to 0 eV": 0.094, "0 to 0.3 eV": 0.11, "0 to 1.5 eV": 0.28}, "shares_at_the_fermi_level_percent": {"Sc 3d": 50, "As 4p": 36, "Y 4d": 10, "the rest": 3}, "states_at_the_fermi_level_per_eV_per_atom_of_its_element": {"Y 4d": 0.12, "Sc 3d": 0.12, "As 4s": 0.0, "As 4p": 0.074}}, "ground_state": {"method": "r²SCAN", "program": "our DFT code", "energy_above_hull_meV_per_atom": 15, "magnetic_order": "none"}, "notes_on_the_results": {"notes": ["Part of Y 4d lies far down, among the s bands, which pull its lower mark down to −9.9 eV, and can pull its centre too, which comes out at −3.24 eV, so neither is given as a value.", "Part of Sc 3d lies far down, among the s bands, which pull its lower mark down to −7.3 eV, and can pull its centre too, which comes out at −2.41 eV, so neither is given as a value.", "Within 1.5 eV of the Fermi level the density of states, per eV and atom and averaged over about 0.1 eV, is highest (0.79) at the lower end of that range. Within 1.5 eV of the Fermi level it is lowest (0.091) at −0.25 eV."]}, "run_times": {"this_property": ["Our DFT code, r²SCAN single point with density of states (12 atoms, 294 k-points, 1,584-point k-mesh for the density of states): 61 s on 16 vCPUs (AMD EPYC)."]}}